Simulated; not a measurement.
{"molecule": "TeCl(NEt2)", "what": "The cross section and rate for the ionisation of chloro(diethylamido)tellurium by electrons, with its polarisability, in the gas", "formula": "C4H10ClNTe", "ligands": {"NEt2": "diethylamido"}, "about": "Each species is calculated as one molecule in vacuum, in its lowest form found. Molecules are chosen to fill series, and some have never been made.", "series": ["The ions of MCl(NEt2), in the gas", "The ions of Te(NEt2)X, in the gas", "The ions of TeClX, in the gas"], "method": {"structure": "The lowest form found of the neutral, a singlet, from starts that the learned potential OrbMol-v2 proposed. It was relaxed in ωB97X-D3(BJ), in PySCF.", "cross_section": "The binary-encounter-Bethe (BEB) model of Kim and Rudd (Phys. Rev. A 50, 3954), a formula with no fitted constant, on the binding and kinetic energies of Hartree–Fock orbitals from PySCF 2.15.1. Those are in def2-TZVP. The level with the largest share (93%) of the orbital that ωB97X-D3(BJ)'s ion lacks is moved to ωB97M-V's vertical ionisation energy, as is any that lies above that, and the others keep Hartree–Fock's energies, which are often too deep. The rates depend strongly on those levels, so they're rougher than the peak. It's the total over all the ions that a collision gives, but leaves out excitation followed by autoionisation. Orbitals of like energies are listed together. Atoms beyond Ne have that basis uncontracted, and SBKJC core potentials, after Huo and Kim (Chem. Phys. Lett. 319, 576). Ionisation from those cores is left out.", "on_G₀W₀'s_levels": "The same sum, on ωB97X-D3(BJ)'s orbitals in that basis, with their binding energies from PySCF's G₀W₀ (density-fitted, by analytic continuation), and with no level moved. Each estimates a band of the photoelectron spectrum, without spin–orbit coupling, though beyond about 20 eV a real band often breaks up into satellites. Levels that DFT puts deeper than 40 eV only keep DFT's energies, and are marked so. A level's make-up is Löwdin's, in the free atoms' orbitals.", "dipole_and_polarisability": "ωB97M-V without its VV10 term, in PySCF, with all electrons in x2c-TZVPPall and diffuse functions. The polarisability is the electronic part alone, from the dipole in small static fields."}, "checks_against_measurements": ["On 13 measured peak cross sections of main-group molecules (etchants, CO2 and halides of Si, Ga, Ge and Sn), BEB on Hartree–Fock's levels is off by a mean of 1.54 Å² (20.6%), and it misses the limits that were set beforehand (20% in values, 50% in their differences, and 85% of those with the right sign). Its mean signed error is -9.8%, and its largest is 3.71 Å². Its differences between related molecules are 38% off, and 10 of the 11 that are clearly not zero have the right sign. On those 13, BEB on G₀W₀'s levels is off by 22.7%, and misses the limits too. On 7 more (alcohols, oxides of nitrogen and C2H2), which are too few to judge, the two are off by 12.5% and 20.6%, or 16.1% and 19.5% with a rough value for SiMe4.", "The rates, and the cross sections away from the peak, aren't checked.", "On 240 measured photoelectron bands up to 20 eV, of 50 small closed-shell molecules with no metal (matched in order), G₀W₀ is off by a mean of 0.24 eV (1.6%) and at most 1.0 eV, which passes the limit of 3% that was set beforehand. On 58 measured first bands of closed shells, many with heavy atoms, G₀W₀ is off by a mean of 0.15 eV (1.3%) and at most 0.5 eV, which passes the limit of 3% that was set beforehand. Radicals' aren't checked.", "On 16 measured polarisabilities (of hydrides, halides, three metallocenes and OsO4), ωB97M-V is off by a mean of 0.31 Å³ (3.6%), which passes the limit of 6% that was set beforehand, as do its trends. It had no case like this one, so this counts as unchecked."], "vertical_ionisation_energy_eV": {"ωB97M-V": 8.15, "PBE0-D3(BJ)": 8.0, "r²SCAN-D4": 7.87, "B2GP-PLYP-D3(BJ)": 8.04, "CCSD(T)": 8.13}, "Hartree–Fock_orbitals_[binding_eV,kinetic_eV,electrons]": [[8.4, 16.1, 2, "moved to the ionisation energy"], [10.2, 41.4, 2], [11.5, 26.8, 2], [12.7, 22.0, 4], [13.2, 30.4, 2], [13.7, 30.3, 4], [14.2, 29.6, 2], [14.8, 29.7, 4], [15.8, 29.4, 2], [17.2, 26.7, 4], [17.7, 27.0, 2], [20.1, 27.9, 2], [23.0, 28.0, 2], [23.4, 33.8, 2], [26.6, 37.2, 2], [28.2, 36.3, 2], [29.1, 14.1, 2], [33.2, 44.3, 2], [305.9, 435.9, 8], [423.9, 602.0, 2]], "BEB_cross_section_Å²": {"10 eV": 0.593, "12 eV": 1.42, "15 eV": 3.51, "20 eV": 8.07, "30 eV": 14.5, "50 eV": 19.7, "70 eV": 20.5, "100 eV": 19.7, "200 eV": 15.3, "500 eV": 8.83, "1000 eV": 5.31}, "its_peak": {"eV": 70, "Å²": 20.5}, "BEB_rate_coefficient_for_Maxwellian_electrons_m³_per_s": {"kT = 2 eV": {"value": 8.2e-16, "with_the_methods'_highest_and_lowest_ionisation_energies": [8.2e-16, 9.5e-16]}, "kT = 3 eV": {"value": 5.4e-15, "with_the_methods'_highest_and_lowest_ionisation_energies": [5.4e-15, 5.9e-15]}, "kT = 5 eV": {"value": 3.1e-14, "with_the_methods'_highest_and_lowest_ionisation_energies": [3.1e-14, 3.2e-14]}, "kT = 10 eV": {"value": 1.5e-13, "with_the_methods'_highest_and_lowest_ionisation_energies": [1.5e-13, 1.5e-13]}}, "on_G₀W₀'s_levels": {"G₀W₀_levels_[binding_eV,kinetic_eV,electrons,make-up]": [[8.1, 17.1, 2, "82% Te 5p"], [9.1, 42.2, 2, "61% N 2p"], [10.9, 27.8, 2, "60% Cl 3p"], [11.6, 21.4, 2, "83% Cl 3p"], [12.0, 24.2, 2, "40% Cl 3p, 21% Te 5p"], [12.4, 30.8, 2, "44% C 2p, 38% H 1s"], [12.8, 27.2, 2, "33% C 2p, 26% Cl 3p"], [13.0, 32.4, 2, "54% C 2p, 30% H 1s"], [13.4, 30.5, 2, "59% C 2p, 33% H 1s"], [13.9, 30.5, 4, "55% C 2p, 26% H 1s"], [14.6, 29.8, 2, "53% C 2p, 21% H 1s"], [15.9, 27.3, 4, "55% C 2p, 22% H 1s"], [16.3, 27.8, 2, "53% C 2p"], [18.3, 31.2, 2, "24% C 2p, 22% H 1s"], [20.7, 25.9, 2, "27% Te 5s"], [20.7, 35.2, 2, "33% C 2s, 28% H 1s"], [23.2, 37.3, 2, "42% C 2s, 24% H 1s"], [24.5, 14.3, 2, "81% Cl 3s"], [24.6, 37.3, 2, "57% C 2s, 24% H 1s"], [28.1, 44.5, 2, "43% N 2s, 25% C 2s"], [280.0, 435.5, 8, "99% C 1s", "DFT's"], [392.8, 601.4, 2, "100% N 1s", "DFT's"]], "BEB_cross_section_Å²": {"10 eV": 0.722, "12 eV": 1.76, "15 eV": 4.59, "20 eV": 9.88, "30 eV": 17.1, "50 eV": 22.5, "70 eV": 23.2, "100 eV": 22.1, "200 eV": 17.0, "500 eV": 9.71, "1000 eV": 5.82}, "its_peak": {"eV": 67, "Å²": 23.2}, "BEB_rate_coefficient_for_Maxwellian_electrons_m³_per_s": {"kT = 2 eV": 1e-15, "kT = 3 eV": 6.7e-15, "kT = 5 eV": 3.8e-14, "kT = 10 eV": 1.8e-13}, "agreement": "Its first level, at 8.09 eV, is 1% below ωB97M-V's vertical ionisation energy without its spin–orbit shift. Its peak is 13% above that on Hartree–Fock's levels, and its rate at kT = 3 eV is 25% above theirs."}, "in_ωB97M-V": {"dipole_moment_D": 2.65, "mean_polarisability_Å³": 16.8}, "atoms_in_ωB97X-D3(BJ)_Å": "Te 0.000 0.000 0.000; Cl 0.281 0.057 -2.350; C -2.696 -1.990 0.274; C -1.385 -2.629 -0.157; N -0.196 -1.919 0.331; C 1.021 -2.737 0.387; C 1.559 -3.190 -0.968; H -2.837 -1.001 -0.188; H -2.729 -1.866 1.368; H -3.539 -2.628 -0.031; H -1.360 -2.728 -1.258; H -1.325 -3.652 0.253; H 1.789 -2.154 0.918; H 0.793 -3.616 1.017; H 1.813 -2.325 -1.598; H 0.824 -3.803 -1.513; H 2.467 -3.799 -0.831", "run_times": ["ωB97X-D3(BJ) relaxations of a neutral species, with its vibrations, and its single points in four functionals and with spin–orbit coupling, and its ions at that structure, its Hartree–Fock orbitals and its dipole in small fields, in PySCF (17 atoms): 750 s on 8 vCPUs (AMD EPYC).", "ωB97X-D3(BJ) single points of a neutral and its cation, with the neutral's Hartree–Fock orbitals and G0W0 levels, in PySCF (17 atoms): 149 s on 8 vCPUs (AMD EPYC)."]}